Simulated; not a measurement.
{"formula": "Y2AgAu", "space_group": "P4/mmm", "property": "electric field gradients and quadrupole couplings", "method": {"name": "r²SCAN", "program": "dft", "known_error": "These runs use's own PAW data, which differ from the ground state's."}, "notes": ["The gradients are for atoms at rest. Vzz is the tensor's principal value of largest size. A coupling is the size of eQVzz/h, for the isotope's tabulated quadrupole moment Q (Stone, IAEA, INDC(NDS)-0833, 2021).", "Spin–orbit coupling is left out, which can move the gradients at and beside Au. In our tests it moved some heavy elements' by next to nothing, and Bi's in Bi₂Se₃ by over half."], "caution": "Some of these results are doubtful; see the notes after them.", "structure": {"cell": {"a": 3.604, "c": 7.21}, "sites": [["Y", "2g", 0, 0, 0.2552], ["Ag", "1c", 0.5, 0.5, 0], ["Au", "1d", 0.5, 0.5, 0.5]], "relaxed_in": "r²SCAN", "starting_structure": "a calculated one from the Alexandria database"}, "values": {"sites": {"Y": {"Vzz_1e21_V_per_m2": -0.03}, "Ag": {"Vzz_1e21_V_per_m2": 1.58, "asymmetry": 0.0}, "Au": {"Vzz_1e21_V_per_m2": -4.94, "asymmetry": 0.0, "Vzz_axis": "along c", "isotope": "197Au", "quadrupole_coupling_size_MHz": 65.3, "highest_NQR_line_MHz": 32.6}}}, "ground_state": {"method": "r²SCAN", "program": "dft", "energy_above_hull_meV_per_atom": 13, "magnetic_order": "none"}, "notes_on_the_results": {"notes": ["By Löwdin's projections in the DFT code, Au's d orbitals hold 9.59 electrons, and dxy + dx²−y² − (dxz + dyz)/2 − dz² is +0.01, with z along the axis of Vzz. These counts move charge from anions to cations, so they compare only between sites with like neighbours, and to about 0.03 electron. A positive imbalance makes Vzz more positive, but uneven p orbitals, which aren't counted, often outweigh it.", "The gradient at Au is less sure than the known error says. Those of linear gold(I) were 11 to 38% too small, and those of square-planar gold(III) up to 1.9 mm/s off, most of all where the measured one is near zero.", "At Y and Ag, a coarser mesh of k-points may change the gradient by up to a quarter, or by 0.04 × 10²¹ V/m² where it is small.", "At Y the asymmetry comes out as 0.00. Only Vzz is given as a value, and it shows only that the gradient is near zero, since in a metal so small a one may be mostly the k-mesh's noise."]}, "run_times": {"this_property": ["r²SCAN single point with electric field gradients (4 atoms, 10,648 k-points): 65 s on 4 vCPUs (Intel Xeon).", "r²SCAN single point with electric field gradients on a coarser k-mesh as a check (4 atoms, 4,096 k-points): 55 s on 4 vCPUs (Intel Xeon).", "r²SCAN single point (4 atoms, 2,250 k-points): 17 s on 4 vCPUs (AMD EPYC).", "Together these used 9.1 vCPU-minutes."]}}